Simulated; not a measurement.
{"formula": "CdIn2Te4", "space_group": "I-4", "property": "relaxed structure and ground state", "method": {"name": "rev-vdW-DF2", "program": "VASP 6.6.1", "in_general": "The crystal is relaxed with density functional theory in VASP, a plane-wave PAW code, using rev-vdW-DF2, a nonlocal van der Waals functional, with spin. DFT starts from a learned potential's guess (PET-MAD or PET-OMat) where that lies near the starting structure, and from the starting structure too where the guess goes far. A few collinear magnetic orders are tried wherever a moment survives, and the relaxation keeps the starting symmetry unless such an order lowers it. All this is at 0 K, for perfectly ordered crystals, without zero-point energy, spin–orbit coupling or a Hubbard U. VASP gives the energies, forces and stresses, and our own optimiser moves the atoms and the cell, with the stress corrected for the finite cutoff.", "caveats": ["Spin–orbit coupling, which is left out, may narrow this gap. In our tests on 257 tellurides, pooled over methods from PBE and r²SCAN to hybrids and G₀W₀, it took 0.2 eV off the gap in the median, and up to 0.6."]}, "values": {"volume_Å3_per_atom": 35.56, "density_g_per_cm3": 5.69, "formation_energy_eV_per_atom": -0.327, "band_gap_eV": 0.7, "least_direct_gap_eV": 0.7, "magnetic_order": "none"}, "structure": {"cell": {"a": 6.298, "c": 12.552}, "sites": [["Cd", "2a", 0, 0, 0], ["In", "2b", 0, 0, 0.5], ["In", "2c", 0, 0.5, 0.25], ["Te", "8g", 0.2197, 0.2774, 0.6391]], "relaxed_in": "rev-vdW-DF2", "starting_structure": "a measured one from the Crystallography Open Database", "before_relaxation": {"space_group": "I-4", "cell": {"a": 6.205, "c": 12.401}, "sites": [["Cd", "2a", 0, 0, 0], ["In", "2b", 0, 0, 0.5], ["In", "2c", 0, 0.5, 0.25], ["Te", "8g", 0.24, 0.26, 0.63]]}}, "measured": ["Measured at an unlisted temperature: a = 6.205 Å and c = 12.401 Å (Hahn et al., Zeitschrift für anorganische und allgemeine Chemie 279, 241, 1955; COD 1537379). The relaxed volume is 4.3% larger. In the measured cell, the relaxed fractional coordinates put every atom within 0.21 Å of its measured place."], "notes_on_the_results": {"notes": ["Relaxed CdIn₂Te₄: space group I-4, 7 atoms in the primitive cell, 35.56 Å³ per atom, 5.69 g/cm³", "Neighbours: Cd has 4 Te at 2.85 Å [CdTe₄ tetrahedron, angles 104 to 112°]. In1 has 4 Te at 2.83 Å [InTe₄ tetrahedron, angles 104 to 112°]. In2 has 4 Te at 2.85 Å [InTe₄ tetrahedron, angles 104 to 121°]. Te has 2 In at 2.83 and 2.85 Å and 1 Cd at 2.85 Å.", "Formation energy: −0.327 eV per atom, from hcp Cd (space group P6_3/mmc), tetragonal In (space group I4/mmm) and trigonal Te (space group P3_121).", "Magnetism: no moments survive from a start with parallel spins.", "Band gap (rev-vdW-DF2): 0.70 eV, direct, at Γ. Spin–orbit coupling, which is left out, may narrow this gap. In our tests on 257 tellurides, pooled over methods from PBE and r²SCAN to hybrids and G₀W₀, it took 0.2 eV off the gap in the median, and up to 0.6."]}, "run_times": {"this_calculation": ["VASP, rev-vdW-DF2 single point, 2 runs (7 atoms): 29 s (16 k-points, spin-polarised, light settings) and 62 s (128 k-points) on 16 vCPUs (AMD EPYC).", "The learned potential PET-OMat, finite-difference Hessian to precondition DFT's relaxation, 2 runs (7 atoms): 5 to 6 s each on 4 vCPUs (AMD EPYC).", "VASP, rev-vdW-DF2 relaxation, 2 runs (7 atoms): 1.9 min (75 k-points, 3 steps) and 2.4 min (36 k-points, 4 steps) on 16 vCPUs (AMD EPYC).", "VASP, rev-vdW-DF2 single point with band energies (7 atoms, 75 k-points, bands at 123 k-points): 1.9 min on 16 vCPUs (AMD EPYC).", "Together these used 2.0 vCPU-hours."]}}